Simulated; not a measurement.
{"material": "amorphous Ta₅₁Ti₃₁Al₁₈ oxide", "family": "optical oxide films and glasses", "design": {"base": "Ta", "second": "Ti", "second_percent": 31, "third": "Al", "third_percent": 18, "fourth": null, "fourth_percent": 0}, "nominal_atomic_percent": {"Al": 5.69, "O": 68.4, "Ta": 16.11, "Ti": 9.79}, "method": "One cell of this glass, which learned potentials quenched from the melt and DFT then relaxed. One cell's values scatter about the glass's. Springs kept the hot anions from pairing. So fast a quench leaves more disorder than a real glass has, and the composition may really crystallise or unmix. VASP then calculated the cells in r²SCAN+rVV10 at one k-point, without spin. A cell counts as relaxed if no force is over 0.15 eV/Å. A learned potential proposes how the ions follow a strain or a field, and directions in which it slides are pinned. That can leave one cell's modulus a fifth too high. The moduli are Voigt's averages, an upper bound. Neighbours are counted within 1.32 times the cation's usual distance to its three nearest anions, and their means are over the cations. The mean bond length averages each kind of bond's median. The formation energy is from the elements' crystals and molecules, whose runs had their own cutoff and k-meshes, with no correction. The electrons' responses are plain r²SCAN's. The spectrum is of independent electrons on a finer mesh, with the empty bands raised by HSE06's shift. Tauc's line is fitted where α is 30,000 to 200,000 per cm, and no gap is given where it ends well below the cells' lowest transitions. The index is at 633 nm, from ε∞ in a finite field, with that spectrum's dispersion.", "check_against_measurements": {"summary": "Against measurements on dense films and bulk glasses of oxides and oxynitrides, this method's mean error, and its root-mean-square error in a change, were: density 1% low and 5% (45 cases); Young's modulus 18% low and 21% (29 cases); index 1% high and 3% (34 cases); dielectric constant κ 3% low and 37% (76 cases); Tauc gap 13% low and 23% (31 cases, and 1 with no value). Over amorphous materials of all sorts, they were 1% high and 2% for 50 bond lengths, and 1% high and 13% for 53 coordination numbers. No formation energy or thermal conductivity was compared.", "properties": {"density": {"bar": "met", "least_change_taken_as_resolved": "12%"}, "Young's modulus": {"bar": "missed, with an error in a change of 21% (23% among films), against a bar of 11% and 64% for predicting no change", "least_change_taken_as_resolved": "26%"}, "refractive index": {"bar": "missed, with an error in a change of 4.1% among films, against a bar of 3.5% and 19% for predicting no change", "least_change_taken_as_resolved": "7%"}, "dielectric constant κ": {"bar": "missed, with an error in a change of 37% (45% among films), against a bar of 15% and 90% for predicting no change", "least_change_taken_as_resolved": "57%"}, "Tauc gap": {"bar": "missed, with an error in a change of 23%, against a bar of 9% and 39% for predicting no change", "least_change_taken_as_resolved": "26%"}, "mean bond length": {"bar": "missed, with an error in a change of 2.7% among films, against a bar of 2% and 22% for predicting no change", "least_change_taken_as_resolved": "4%"}, "mean coordination number": {"bar": "missed, with an error in a change of 13% (15% among films), against a bar of 10% and 69% for predicting no change", "least_change_taken_as_resolved": "17%"}}}, "atoms_in_the_cell": {"Al": 6, "O": 69, "Ta": 16, "Ti": 10}, "density_g_per_cm3": 5.918, "youngs_modulus_gpa": 96.508, "mean_coordination": 5.281, "mean_bond_length_angstrom": 1.915, "formation_energy_ev_per_atom": -3.12, "bulk_modulus_gpa": 75.3, "shear_modulus_gpa": 37.511, "failures": [], "structure_from_the_learned_potential": {"cubic_cell_side_angstrom": 11.018, "positions_angstrom": {"Al": [[3.633, 0.784, 6.868], [3.053, 9.218, 5.243], [6.172, 2.082, 8.141], [3.181, 6.611, 0.203], [5.5, 10.029, 7.338], [1.128, 5.965, 2.633]], "O": [[0.248, 3.687, 5.794], [2.001, 10.71, 10.033], [4.632, 4.221, 3.442], [9.511, 5.829, 0.483], [6.69, 5.922, 2.669], [0.362, 6.012, 6.807], [1.215, 8.202, 9.007], [2.428, 1.026, 1.596], [7.806, 8.078, 5.118], [6.333, 8.494, 0.05], [9.432, 1.353, 1.67], [3.906, 3.229, 1.063], [0.631, 3.079, 1.078], [7.724, 7.037, 9.562], [7.397, 0.653, 3.694], [4.511, 1.202, 10.456], [8.627, 9.457, 1.148], [8.634, 4.215, 7.065], [8.809, 10.431, 6.261], [7.04, 0.629, 0.725], [2.136, 1.233, 7.527], [7.121, 9.593, 8.251], [0.581, 1.309, 3.305], [10.557, 8.139, 0.014], [3.794, 10.08, 6.575], [4.518, 6.994, 9.972], [1.524, 8.609, 5.905], [4.753, 1.297, 3.086], [6.714, 9.226, 3.09], [3.953, 4.896, 6.099], [6.245, 10.695, 5.636], [8.549, 3.901, 2.212], [6.041, 4.772, 10.858], [11.005, 4.612, 2.944], [3.081, 5.045, 10.053], [6.334, 2.852, 1.585], [5.046, 3.349, 8.55], [4.778, 9.585, 9.255], [4.286, 6.036, 1.422], [10.907, 2.794, 8.309], [9.21, 3.181, 10.74], [7.468, 1.865, 9.277], [4.08, 1.612, 5.38], [5.813, 6.013, 8.12], [1.751, 5.573, 0.982], [10.763, 10.919, 8.114], [6.381, 5.754, 5.455], [9.587, 9.774, 3.644], [2.186, 2.884, 4.085], [6.612, 2.468, 6.429], [5.505, 8.2, 7.257], [10.355, 5.496, 9.008], [2.7, 10.494, 4.08], [9.528, 2.428, 4.238], [2.604, 8.311, 0.31], [4.844, 10.469, 1.145], [8.863, 10.7, 9.815], [2.039, 2.526, 9.92], [5.139, 0.733, 7.793], [9.701, 8.208, 8.321], [3.154, 6.843, 7.448], [10.762, 1.107, 10.585], [2.267, 5.725, 3.925], [0.587, 7.612, 2.582], [0.423, 10.094, 1.319], [4.112, 7.782, 5.022], [9.018, 7.281, 2.792], [8.669, 5.138, 4.646], [6.881, 3.071, 4.152]], "Ta": [[0.861, 1.229, 8.869], [4.948, 4.947, 9.425], [5.538, 4.744, 1.845], [5.93, 1.461, 4.828], [1.439, 7.441, 7.311], [7.942, 9.876, 4.645], [9.544, 6.886, 9.93], [10.127, 8.689, 2.161], [2.296, 3.69, 0.278], [0.482, 0.989, 1.44], [4.81, 6.625, 6.288], [9.053, 9.917, 8.093], [10.442, 4.358, 7.38], [6.007, 7.919, 9.216], [6.784, 9.754, 1.314], [8.61, 1.351, 10.68]], "Ti": [[3.925, 10.561, 10.534], [0.217, 3.156, 4.079], [9.867, 4.168, 1.099], [7.429, 4.227, 5.593], [7.829, 6.588, 3.944], [5.168, 1.546, 1.191], [1.196, 9.09, 10.642], [3.23, 4.389, 4.513], [2.815, 1.112, 3.473], [8.321, 2.245, 2.975]]}}, "structure_relaxed_by_dft": {"cubic_cell_side_angstrom": 10.919, "positions_angstrom": {"Al": [[3.595, 0.8, 6.819], [2.826, 9.128, 5.327], [6.172, 2.035, 8.051], [3.215, 6.586, 0.185], [5.415, 9.898, 7.292], [1.09, 5.88, 2.622]], "O": [[0.326, 3.489, 5.749], [1.977, 10.5, 9.867], [4.536, 4.139, 3.437], [9.765, 5.682, 0.24], [6.523, 5.992, 2.787], [0.187, 5.951, 6.287], [0.947, 7.74, 9.273], [2.414, 1.071, 1.6], [7.791, 8.103, 5.243], [6.527, 8.352, 0.053], [9.326, 1.531, 1.612], [3.967, 3.193, 1.0], [0.636, 3.049, 1.035], [8.016, 7.085, 9.346], [7.29, 0.689, 3.594], [4.39, 1.09, 10.373], [8.627, 9.762, 1.297], [8.502, 4.234, 7.035], [8.692, 10.597, 6.204], [6.918, 0.608, 0.626], [2.106, 1.327, 7.407], [7.104, 9.381, 8.05], [0.447, 1.249, 3.302], [10.326, 8.216, 0.165], [3.693, 9.991, 6.578], [4.612, 6.943, 9.915], [1.307, 8.602, 6.07], [4.694, 1.223, 3.052], [6.693, 9.056, 3.124], [3.832, 4.753, 6.163], [6.133, 10.605, 5.57], [8.346, 4.057, 2.077], [6.205, 4.755, 10.874], [10.843, 4.546, 2.894], [3.124, 5.016, 9.956], [6.301, 2.746, 1.644], [5.134, 3.297, 8.614], [4.874, 9.477, 9.2], [4.298, 5.935, 1.396], [10.737, 2.781, 8.233], [9.052, 3.08, 10.53], [7.522, 1.644, 9.048], [3.996, 1.635, 5.319], [5.929, 5.934, 8.131], [1.78, 5.55, 0.979], [10.703, 10.825, 7.967], [6.186, 5.779, 5.47], [9.57, 9.727, 3.738], [2.12, 2.808, 3.945], [6.538, 2.469, 6.358], [5.332, 8.069, 7.242], [10.709, 5.546, 8.679], [2.567, 10.379, 4.119], [9.294, 2.545, 4.142], [2.717, 8.324, 0.323], [4.823, 10.289, 1.171], [8.834, 10.393, 9.669], [2.038, 2.487, 9.829], [5.096, 0.716, 7.735], [9.903, 8.108, 7.862], [2.826, 6.765, 7.414], [10.66, 1.011, 10.472], [2.225, 5.597, 3.91], [0.586, 7.545, 2.615], [0.525, 10.014, 1.375], [3.85, 7.684, 5.035], [8.851, 7.274, 2.695], [8.509, 5.215, 4.646], [6.743, 3.142, 4.11]], "Ta": [[0.84, 1.28, 8.749], [5.05, 4.912, 9.47], [5.556, 4.689, 1.905], [5.854, 1.472, 4.765], [1.025, 7.279, 7.305], [7.868, 9.871, 4.625], [9.845, 6.912, 9.746], [10.033, 8.648, 2.222], [2.331, 3.679, 0.268], [0.471, 1.013, 1.451], [4.523, 6.56, 6.324], [9.058, 9.797, 7.887], [10.332, 4.333, 7.184], [6.178, 7.8, 9.097], [6.757, 9.642, 1.347], [8.56, 1.183, 10.535]], "Ti": [[3.895, 10.307, 10.446], [0.119, 3.084, 4.014], [9.742, 4.027, 0.977], [7.262, 4.287, 5.575], [7.691, 6.685, 3.988], [5.096, 1.458, 1.155], [1.19, 9.019, 10.66], [3.15, 4.26, 4.538], [2.795, 1.081, 3.483], [8.092, 2.385, 2.827]]}}, "run_times": ["melt and quench on the learned potential PET-MAD-S 1.6 (with VASP's single points, to correct its pressure), 6 runs (98 to 102 atoms): 5,347 to 9,923 s each on 4 vCPUs (AMD EPYC).", "r²SCAN+rVV10 relaxation in VASP, 6 runs (98 to 102 atoms): 455 to 3,209 s each on 16 vCPUs (AMD EPYC, Intel Xeon).", "r²SCAN response to a field in VASP, 4 runs (101 to 102 atoms): 1,358 to 3,248 s each on 16 vCPUs (AMD EPYC, Intel Xeon).", "r²SCAN+rVV10 force constants in VASP, 4 runs (101 to 102 atoms): 803 to 952 s each on 16 vCPUs (AMD EPYC).", "r²SCAN+rVV10 elastic constants in VASP, with no result: 2,055 s on 16 vCPUs (AMD EPYC).", "HSE06 levels in VASP, 4 runs (101 to 102 atoms): 212 to 368 s each on 16 vCPUs (AMD EPYC, Intel Xeon).", "r²SCAN optical spectrum in VASP, 4 runs (101 to 102 atoms): 615 to 943 s each on 16 vCPUs (AMD EPYC).", "r²SCAN+rVV10 elastic constants in VASP, 5 runs (98 to 102 atoms): 1,013 to 1,692 s each on 16 vCPUs (AMD EPYC, Intel Xeon)."]}